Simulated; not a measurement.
{"formula": "Tb7RhI12", "space_group": "R-3", "property": "point defect", "of": {"defect": "I vacancy", "site": ["I", "18f", 0.016, 0.5876, 0.16]}, "method": {"name": "DD-RSH-CAM supercell at one k-point, with the atoms held where r²SCAN+rVV10 left them after a search in PBEsol, and corrected for its size", "program": "VASP 6.6.1, with our DFT code for the band gap and the permittivities, and pydefect 0.10.1 for the correction", "known_error": "Seven anion vacancies' levels were 0.2 eV from measured ones on average."}, "notes": ["Charges from +3 to −1 were calculated, in a supercell of 60 atoms whose images lie 10.7 Å apart. There, at one mean-value k-point, away from Γ, VASP relaxed eleven defect structures with PBEsol, and then, with r²SCAN+rVV10, the best at each charge that the defect held. A relaxation stops, often at its first step in the second functional, once it is predicted to gain under 4 meV more in the first or 8 meV in the second, and that gain is counted. One that runs out of steps may have up to 50 meV left. The size correction (after Kumagai and Oba) uses a static permittivity of 10.1 to 18.6 by axis, from our DFT code's perturbation theory with r²SCAN. That functional gives this crystal a direct gap of only 0.19 eV, so the permittivity is a rough one, from a coarse k-mesh that avoids the points of high symmetry. Of two sites it is on the one that is lowest at a charge of +1, by 0.16 eV in PBEsol. Its other charges were started only there, and on another site its levels may differ.", "The remaining notes are on the crystal's structure and ground state.", "Tb is calculated as trivalent, with its 4f electrons held in the core, so their moment and levels are left out. Its PAW file is pslibrary's, regenerated with an added f projector that was set by agreement with VASP.", "The ground state's values with spin–orbit coupling are our DFT code's without it, plus the changes that VASP finds in r²SCAN, since our DFT code can't add it with our PAW files that hold 4f electrons in the core."], "caution": "Some of these results are doubtful; see the notes after them.", "structure": {"cell": {"a": 15.436, "c": 10.733}, "sites": [["Tb", "3a", 0, 0, 0], ["Tb", "18f", 0.0442, 0.16, 0.3591], ["Rh", "3b", 0, 0, 0.5], ["I", "18f", 0.016, 0.5876, 0.16], ["I", "18f", 0.0507, 0.1817, 0.8401]], "relaxed_in": "r²SCAN+rVV10", "starting_structure": "a calculated one from the Materials Project"}, "values": {"host_band_gap_eV": 0.45, "stable_charges": [1, 0], "transition_levels": [{"charges": "+1/0", "above_valence_band_eV": 0.23, "below_conduction_band_eV": 0.22}]}, "ground_state": {"method": "r²SCAN+rVV10", "program": "our DFT code", "energy_above_hull_meV_per_atom": 0, "magnetic_order_without_4f_moments": "none"}, "notes_on_the_results": {"notes": ["VASP then ran DD-RSH-CAM on two of the defect's structures and on the perfect cell, with the atoms held. Those are the states that were stable in r²SCAN or might become so, and the hybrid hasn't tested any other charge. The valence-band top is the perfect cell's highest level, moved by r²SCAN's step from its k-point to the true top, and the gap of 0.5 eV is DD-RSH-CAM's by our DFT code. These values leave out spin–orbit coupling, which hardly changes the ground state's gap. The 4f electrons of Tb are held in the core, so any band edge, level or trapping that they would bring is left out. DD-RSH-CAM's share of exact exchange falls from 100% at short range to 10% at long range, which is the inverse of the crystal's electronic permittivity, and is half way between at 0.4 Å. Where a band edge is made of d levels whose shell isn't full, DD-RSH-CAM's gap can be far too wide: by 1 to 3 eV in the monoxides from MnO to NiO (Liu et al., 2020, J. Phys.: Condens. Matter 32, 015502). In our tests it is 0.7 eV too wide in TiO₂, whose shell is empty, and in LiCoO₂, whose cobalt has no moment, it is 6.5 eV where HSE06 gives 4.2.", "As the Fermi level rises through the gap, the defect's charge goes from +1 to 0. (+1/0) lies 0.23 eV above the valence-band top and 0.22 eV below the conduction-band bottom. No negative state was found to be stable in the gap.", "Counting from the valence-band top, the study from r²SCAN+rVV10's energies, in HSE06's gap of 0.4 eV, has (+1/0) not settled.", "At a charge of +1, its 3 nearest Tb (at first 3.11 to 3.29 Å away) move about 0.1 Å outwards. At a charge of 0, with one unpaired electron and 63% of the atoms' spin on one Tb, its 3 nearest Tb (at first 3.11 to 3.29 Å away) move about 0.15 Å outwards.", "Not every starting structure settled in the search for a distortion that traps an electron at a charge of +1, so a lower state at a charge of 0 may have been missed.", "The remaining notes are on the crystal's structure and ground state.", "The ground state's band edges weren't searched for again with spin–orbit coupling, so its gap with that may be too wide.", "In r²SCAN+rVV10, a gap as narrow as this crystal's is often half the real one, or less."]}, "run_times": {"this_property": ["Our DFT code, r²SCAN DFPT permittivity and Born charges with their ground state, 2 runs (20 atoms): 8.7 min (3×3×3 k-mesh) and 32 min (4×4×4 k-mesh, 8×8×8 k-mesh for the field's response in a reduced basis) on 16 vCPUs.", "Our DFT code, RPA@r²SCAN dielectric matrix at one q-point with its ground state (20 atoms, 1 k-point, 3,080 empty bands, 100 eV screening cutoff): 2.5 min on 16 vCPUs (Intel Xeon).", "Our DFT code, DD-RSH-CAM single point, 2 runs (20 atoms, 3×3×3 k-mesh): 5.1 to 6.9 min each on 32 vCPUs (Intel Xeon).", "Our DFT code, DD-RSH-CAM's screened stand-in single point with band energies, 2 runs (20 atoms, 3×3×3 k-mesh): 9.6 min (bands at 4 k-points) and 12 min (bands at 9 k-points) on 32 vCPUs (Intel Xeon).", "Our DFT code, r²SCAN single point (20 atoms, 3×3×3 k-mesh): 43 s on 4 vCPUs (Intel Xeon).", "Our DFT code, r²SCAN single point (20 atoms, 4×4×4 k-mesh): 16 s on 16 vCPUs (Intel Xeon).", "Our DFT code, r²SCAN single point with band energies, 3 runs (20 atoms, 28 k-points): from 14 s (bands at 15 k-points) to 22 s (bands at 46 k-points) on 16 vCPUs (AMD EPYC), summing to 55 s.", "Our DFT code, r²SCAN single point with band energies (20 atoms, 3×3×3 k-mesh, bands at 4 k-points): 22 s on 4 vCPUs (Intel Xeon).", "Our DFT code, HSE06 single point with band energies, 2 runs (20 atoms, 3×3×3 k-mesh): 8.9 min (bands at 4 k-points) and 14 min (bands at 9 k-points) on 32 vCPUs (Intel Xeon).", "Our DFT code, HSE06 single point (20 atoms, 3×3×3 k-mesh): 2.7 min on 32 vCPUs (Intel Xeon).", "Our DFT code, r²SCAN DFPT Γ-point phonons with their ground state (20 atoms, 3×3×3 k-mesh): 59 min on 16 vCPUs (Intel Xeon).", "pydefect, finite-size charge corrections, 11 runs: 2 to 3 s each on 4 vCPUs, summing to 25 s.", "Its runs, timed or not, include those on the perfect crystal, and the semilocal search for the defect's structures."]}}